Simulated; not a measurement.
{"formula": "CdTcO4Cl", "space_group": "C2/m", "property": "refractive index and optical absorption", "method": {"name": "r²SCAN by independent particles, moved to HSE06's gap, without excitons, local fields, phonons or spin–orbit coupling", "program": "dft", "known_error": "In our tests on 54 crystals with direct gaps over 1.2 eV, it missed the refractive index measured below the gap by 3% on average, while Abbe numbers were about a quarter too high, and absorption near the edge was often only half the measured."}, "notes": ["The onsets share the error of HSE06's gap. In our tests on 25 oxides of early transition metals to which it gave 2 to 4 eV, HSE06 missed the measured gap, mostly an edge of absorption, by 0.4 eV on average, and was usually too wide.", "Coordinates of k are in the reciprocal axes of the conventional cell.", "The remaining notes are on the crystal's structure and ground state.", "The gap in r²SCAN is typically 20 to 30% too narrow, by our tests."], "values": {"refractive_index_at_long_wavelengths": 1.91, "electronic_permittivity": 3.66, "refractive_index_at_589_nm": 1.98, "refractive_index_at_589_nm_by_polarisation": {"along b": 1.96, "along a": 1.98, "perpendicular to the ab plane": 2.0}, "birefringence_at_long_wavelengths": 0.033, "birefringence_at_589_nm": 0.036, "abbe_number": 18, "onset_of_direct_absorption_at_1_per_μm_eV": 3.69, "onset_above_band_gap_eV": 0.17, "onset_of_direct_absorption_at_10_per_μm_eV": 4.15, "direct_absorption_at_589_nm_per_μm": 0, "efficiency_of_an_ideal_solar_cell_0.5_μm_thick_by_direct_absorption_percent": 0.7}, "structure": {"cell": {"a": 9.101, "b": 7.322, "c": 9.795, "beta": 119.74}, "sites": [["Cd", "4i", 0.1589, 0, 0.2004], ["Tc", "4i", 0.353, 0, 0.6558], ["O", "4i", 0.2035, 0, 0.4597], ["O", "4i", 0.4499, 0, 0.3264], ["O", "8j", 0.1725, 0.3101, 0.2567], ["Cl", "4i", 0.1597, 0, 0.9422]], "relaxed_in": "r²SCAN", "starting_structure": "a calculated one from the Alexandria database"}, "ground_state": {"method": "r²SCAN", "program": "dft", "energy_above_hull_meV_per_atom": 10, "magnetic_order": "none"}, "notes_on_the_results": {"notes": ["Every transition is moved up by 0.86 eV, which makes the least direct gap 3.54 eV, as in HSE06. The band gap in HSE06 is 3.52 eV, and without phonons nothing is absorbed between the two.", "The transition across r²SCAN's least direct gap, at the zone-boundary point k = (1, 0, −0.5), is forbidden or nearly so: its Kane energy 2|p|²/m is under 0.01 eV. The first transition at that point whose mean Kane energy is 1 eV or more lies 1.85 eV higher.", "The polarisations' onsets lie close together: their spread, from where one reaches 1 per μm to where all do, is 0.04 eV.", "Up to 11 eV, the mean ε₂, smoothed by 0.1 eV, has peaks of 6.4 at 5.3 eV, 3.1 at 6.1 eV, 5.3 at 7.5 eV and 3.2 at 8.7 eV."]}, "run_times": {"this_property": ["HSE06 single point with band energies (14 atoms, 45 k-points, bands at 6 k-points): 28 s on 16 vCPUs (Intel Xeon).", "r²SCAN single point with independent-particle optics (14 atoms, 63 k-points, 131 bands, k·p interpolation between the k-points): 74 s on 4 vCPUs (Intel Xeon).", "r²SCAN single point with independent-particle optics (14 atoms, 63 k-points, 1 k-point for the optics, 36 empty bands): 32 s on 4 vCPUs (Intel Xeon).", "Together these used 15 vCPU-minutes."]}}